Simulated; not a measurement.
{"formula": "C12H10N2PtS2", "space_group": "C2/c", "property": "band gap under pressure", "method": {"name": "r²SCAN+rVV10, from cells of slightly less and more volume with the shape and atoms relaxed, at 0 K", "program": "dft", "known_error": "In our tests of r²SCAN on nine mostly stiff crystals without moments, the gap's dE/d ln V was on average 1.0 eV from the measured one and its dE/dP 7 meV per GPa, though a soft crystal's error per GPa can be many times that."}, "notes": ["Its molecules, chains or layers are only weakly bound to one another, so the modulus, and any slope per GPa, is rough.", "The slopes leave out spin–orbit coupling, which can change them."], "caution": "Some of these results are doubtful; see the notes after them.", "structure": {"cell": {"a": 16.264, "b": 11.469, "c": 6.887, "beta": 114.57}, "sites": [["N", "8f", 0.085, 0.0597, 0.2843], ["H", "8f", 0.066, 0.2334, 0.7681], ["H", "8f", 0.0808, 0.4531, 0.7743], ["H", "8f", 0.2002, 0.1549, 0.3377], ["H", "8f", 0.2048, 0.4822, 0.1376], ["H", "8f", 0.2262, 0.2165, 0.8198], ["Pt", "4e", 0, 0.1971, 0.25], ["C", "8f", 0.0434, 0.4671, 0.2645], ["C", "8f", 0.0472, 0.048, 0.7682], ["C", "8f", 0.0975, 0.1488, 0.7832], ["C", "8f", 0.1725, 0.0677, 0.3201], ["C", "8f", 0.1869, 0.1394, 0.8146], ["C", "8f", 0.2252, 0.0291, 0.8354], ["S", "8f", 0.1016, 0.3374, 0.2857]], "relaxed_in": "r²SCAN+rVV10", "starting_structure": "a measured one from the Crystallography Open Database"}, "values": {"gap_slope_with_pressure_meV_per_GPa": 14.9, "gap_slope_with_log_volume_eV": -0.17, "least_direct_gap_slope_with_log_volume_eV": -0.17, "hydrostatic_bulk_modulus_GPa": 11.5}, "ground_state": {"method": "r²SCAN+rVV10", "program": "dft", "energy_above_hull_meV_per_atom": 212, "band_gap_eV": 1.04, "band_gap_with_spin_orbit_eV": 1.04, "magnetic_order": "none"}, "notes_on_the_results": {"notes": ["With 2% less and more volume (steps of 0.02 in ln V), and the shape and atoms relaxed, the pressure changes by +0.26 and −0.21 GPa, which is a bulk modulus of 11.5 GPa. Each 1% of volume changes a by 0.11%, b by 0.53% and c by 0.45%, and the angles too.", "The r²SCAN+rVV10 gap changes by +5 meV when squeezed and by −2 meV when stretched, so dE/d ln V is −0.17 eV and dE/dP is 14.9 meV per GPa. The two sides differ, so that slope is rough.", "The gap stays direct, so the least direct gap has nearly the same slope.", "A slope of under 1 eV in the volume is within the method's error, so even its sign is unsure.", "The remaining notes are on the crystal's structure and ground state.", "Its volume ends 5% smaller than in the measured structure from which it began. The calculation leaves out thermal and zero-point expansion.", "In our tests on crystals of molecules, so narrow a gap in r²SCAN+rVV10 was typically 25 to 40% narrower than HSE06's."]}, "run_times": {"this_property": ["r²SCAN+rVV10 relaxation in a fixed cell, 9 runs (54 atoms, 75 k-points): from 22 s (1 step) to 87 s (8 steps) on 16 vCPUs (Intel Xeon), summing to 8.4 min.", "r²SCAN+rVV10 single point with band energies, 3 runs (54 atoms, 24 k-points, bands at 42 k-points): 16 to 32 s each on 16 vCPUs (Intel Xeon), summing to 75 s.", "Together these used 2.6 vCPU-hours."]}}